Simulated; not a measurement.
{"formula": "NaNi2P3O10", "space_group": "P2_1/m", "property": "orbital make-up of the electronic states", "method": {"name": "r²SCAN+U (U = 2.4 eV on Ni), with Löwdin's projections of the states", "program": "our DFT code", "known_error": "In our tests on eleven compounds of Cr to Ni, VASP's U, which acts on other orbitals than our DFT code's, gave the d states 1 to 9 points more of the valence edge, in one made the lowest empty state another band's, and moved the d states' centre up by up to 0.4 eV and the anion's p down by up to 0.6 in the five where those were compared, while another choice of orbitals often changes a share by 10 to 60% of itself."}, "notes": ["Our DFT code projects the states on free atoms' orbitals, made orthogonal by Löwdin's method, and our own script averages over energy, so counts and shares are approximate.", "A shell's centre is the mean energy of the middle 80% of its filled states, over all its element's atoms, and its marks are the means around their 10% and 90% points. Its count includes its share of the bonds, so a formally empty shell has one too.", "What a shell has below the lowest energy that is counted, as in the 2s bands of N, O and F, is left out, so its count can be short.", "Energies are from the valence-band top, and states are counted down to −12 eV. A shell may have gaps between its marks, so its centre is a mean and needn't be a level. Weight in a distant band can pull a mark far out, and the centre too.", "The U lowers the filled states of the shell that it acts on and raises the empty ones, so these figures depend on its size.", "The shares of the highest filled and the lowest empty state are means over any states that are degenerate with them. Those within 0.3 eV can differ, since a flatter band nearby can outweigh that state.", "The rest of the states lies in shells that aren't named, such as most elements' outer s, or in no orbital, as between the atoms. Most metals' empty p shells aren't projected on, so their neighbours' counts and shares take in part of that weight.", "The remaining notes are on the crystal's structure and ground state.", "In our tests on oxides of divalent Mn or Ni, the gap in r²SCAN with a U was mostly too narrow, by up to 1.8 eV.", "r²SCAN+U can choose the wrong magnetic order, or give one to a crystal that really has none."], "values": {"filled_shells": {"Ni 3d": {"electrons_per_atom": 8.2, "centre_eV": -2.36, "lower_mark_eV": -5.0, "upper_mark_eV": -0.8}, "P 3p": {"electrons_per_atom": 1.1, "centre_eV": -5.89, "lower_mark_eV": -9.9, "upper_mark_eV": -2.4}, "O 2p": {"electrons_per_atom": 5.1, "centre_eV": -3.4, "lower_mark_eV": -7.3, "upper_mark_eV": -0.8}}, "shares_within_0.3_eV_of_the_valence_band_top_percent": {"O 2p": 77, "Ni 3d": 21, "the rest": 1}, "shares_within_0.3_eV_of_the_conduction_band_bottom_percent": {"Ni 3d": 87, "O 2p": 7, "P 3p": 2, "the rest": 5}, "shares_of_the_highest_filled_state_percent": {"O 2p": 76, "Ni 3d": 23, "the rest": 1}, "shares_of_the_lowest_empty_state_percent": {"Ni 3d": 86, "O 2p": 7, "P 3p": 3, "the rest": 4}}, "structure": {"cell": {"a": 4.668, "b": 8.422, "c": 8.958, "beta": 97.99}, "sites": [["Na", "2a", 0, 0, 0], ["Ni", "4f", 0.0456, 0.0713, 0.3428], ["P", "2e", 0.3355, 0.25, 0.8143], ["P", "2e", 0.4817, 0.25, 0.1535], ["P", "2e", 0.6065, 0.25, 0.5375], ["O", "2e", 0.2967, 0.25, 0.4566], ["O", "2e", 0.5344, 0.25, 0.9755], ["O", "2e", 0.5889, 0.25, 0.7147], ["O", "2e", 0.7961, 0.25, 0.2306], ["O", "4f", 0.166, 0.0992, 0.7961], ["O", "4f", 0.2302, 0.5983, 0.49], ["O", "4f", 0.3206, 0.0991, 0.1788]], "relaxed_in": "r²SCAN+U (U = 2.4 eV on Ni)", "starting_structure": "a calculated one from the Materials Project"}, "ground_state": {"method": "r²SCAN+U", "program": "our DFT code", "energy_above_hull_meV_per_atom": 2, "magnetic_order": "antiferromagnetic"}, "run_times": {"this_property": ["Our DFT code, r²SCAN+U single point with density of states (32 atoms, 54 k-points, 588-point k-mesh for the density of states, spin-polarised): 5.9 min on 16 vCPUs (Intel Xeon)."]}}